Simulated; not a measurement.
{"formula": "RbHgInCl4", "space_group": "P2_1/m", "property": "orbital make-up of the electronic states", "method": {"name": "r²SCAN+rVV10, with Löwdin's projections of the states", "program": "our DFT code", "known_error": "In our tests on 61 crystals, our DFT code and VASP agreed within 0.05 eV on a centre and 1 point on a share nine times in ten, but another choice of orbitals often changes a share by 10 to 60% of itself, and typically moves a centre by 0.1 eV, or by 0.3 for an early metal's d and 0.7 for a metal's p."}, "notes": ["Our DFT code projects the states on free atoms' orbitals, made orthogonal by Löwdin's method, and our own script averages over energy, so counts and shares are approximate.", "A shell's centre is the mean energy of the middle 80% of its filled states, over all its element's atoms, and its marks are the means around their 10% and 90% points. Its count includes its share of the bonds, so a formally empty shell has one too.", "Energies are from the valence-band top, and states are counted down to −17 eV. A shell may have gaps between its marks, so its centre is a mean and needn't be a level. Weight in a distant band can pull a mark far out, and the centre too.", "The shares of the highest filled and the lowest empty state are means over any states that are degenerate with them. Those within 0.3 eV can differ, since a flatter band nearby can outweigh that state.", "These states are calculated without spin–orbit coupling, which would split Hg 5d, In 5p and Rb 4p.", "The remaining notes are on the crystal's structure and ground state.", "The gap of a halide in r²SCAN+rVV10 is typically 25 to 35% too narrow, by our tests."], "caution": "Some of these results are doubtful; see the notes after them.", "structure": {"cell": {"a": 8.383, "b": 7.133, "c": 7.651, "beta": 105.01}, "sites": [["Rb", "2e", 0.2182, 0.25, 0.4014], ["Hg", "2e", 0.1956, 0.25, 0.9019], ["In", "2e", 0.6724, 0.25, 0.246], ["Cl", "2e", 0.8548, 0.25, 0.0574], ["Cl", "2e", 0.8635, 0.25, 0.5434], ["Cl", "4f", 0.503, 0.0107, 0.749]], "relaxed_in": "r²SCAN+rVV10", "starting_structure": "a calculated one from the Alexandria database"}, "values": {"filled_shells": {"Rb 4p": {"electrons_per_atom": 6.0, "centre_eV": -9.96, "lower_mark_eV": -10.0, "upper_mark_eV": -9.9}, "Hg 5d": {"electrons_per_atom": 10.0, "centre_eV": -4.29, "lower_mark_eV": -4.4, "upper_mark_eV": -4.0}, "In 5s": {"electrons_per_atom": 0.8, "centre_eV": -7.3, "lower_mark_eV": -15.3, "upper_mark_eV": -5.3}, "In 5p": {"electrons_per_atom": 1.4, "centre_eV": null, "lower_mark_eV": null, "upper_mark_eV": -3.0}, "Cl 3p": {"electrons_per_atom": 5.5, "centre_eV": -2.57, "lower_mark_eV": -4.3, "upper_mark_eV": -1.8}}, "shares_within_0.3_eV_of_the_valence_band_top_percent": {"Cl 3p": 24, "In 5p": 1, "In 5s": 1, "the rest": 74}, "shares_within_0.3_eV_of_the_conduction_band_bottom_percent": {"In 5s": 47, "Cl 3p": 32, "In 5p": 2, "the rest": 19}, "shares_of_the_highest_filled_state_percent": {"Cl 3p": 27, "In 5p": 2, "the rest": 72}, "shares_of_the_lowest_empty_state_percent": {"In 5s": 48, "Cl 3p": 31, "In 5p": 2, "the rest": 18}}, "ground_state": {"method": "r²SCAN+rVV10", "program": "our DFT code", "energy_above_hull_meV_per_atom": 122, "magnetic_order": "none"}, "notes_on_the_results": {"notes": ["Part of In 5p lies far down, among the s bands, which pull its lower mark down to −15.7 eV, and can pull its centre too, which comes out at −7.33 eV, so neither is given as a value.", "The highest energy at which Rb 4p holds most of the states is −9.90 eV, and the next band begins 4.00 eV above that.", "The rest of the states lies in shells that aren't named, such as most elements' outer s, or in no orbital, as between the atoms. At the valence-band top it is so large that the named shells are a poor description. Most metals' empty p shells aren't projected on, so their neighbours' counts and shares take in part of that weight.", "The remaining notes are on the crystal's structure and ground state.", "The crystal's relaxation moved far from the starting structure.", "The crystal's strongest bonds, judged by their lengths, formed layers before its relaxation, and now form a three-dimensional network."]}, "run_times": {"this_property": ["Our DFT code, r²SCAN+rVV10 single point with density of states (14 atoms, 48 k-points, 448-point k-mesh for the density of states): 50 s on 16 vCPUs (Intel Xeon)."]}}